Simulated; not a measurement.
{"formula": "BaMg2Au", "space_group": "Cmcm", "property": "Mössbauer parameters", "of": {"nucleus": "197Au"}, "method": {"name": "r²SCAN", "program": "dft", "known_error": "Those of linear gold(I) were 11 to 38% too small, and those of square-planar gold(III) up to 1.9 mm/s off, most of all where the measured one is near zero."}, "notes": ["Spin–orbit coupling is left out, which can move the gradients at and beside Au. In our tests it moved some heavy elements' by next to nothing, and Bi's in Bi₂Se₃ by over half.", "The line was fitted to shifts from −1.47 to +2.45 mm/s, so one outside that range may be further off."], "structure": {"cell": {"a": 4.515, "b": 11.964, "c": 8.431}, "sites": [["Ba", "4c", 0, 0.0481, 0.25], ["Mg", "8f", 0, 0.3264, 0.0611], ["Au", "4c", 0, 0.7716, 0.25]], "relaxed_in": "r²SCAN", "starting_structure": "a calculated one from the Open Quantum Materials Database"}, "values": {"sites": {"Au": {"isomer_shift_mm_per_s": null, "quadrupole_splitting_mm_per_s": 3.03, "Vzz_1e21_V_per_m2": 26.8, "asymmetry": 0.64, "Vzz_axis": "along b"}}}, "ground_state": {"method": "r²SCAN", "program": "dft", "energy_above_hull_meV_per_atom": 0, "magnetic_order": "none"}, "notes_on_the_results": {"notes": ["The parameters are for atoms at rest. Velocities are for the γ ray of 77.3 keV. The splitting has the sign of eQVzz, for the ground level's tabulated quadrupole moment Q of +547 mb (Stone, IAEA, INDC(NDS)-0833, 2021).", "At Au the isomer shift comes out as +5.92 mm/s.", "By Löwdin's projections in the DFT code, Au's d orbitals hold 9.78 electrons, and dxy + dx²−y² − (dxz + dyz)/2 − dz² is +0.01, with z along the axis of Vzz. These counts move charge from anions to cations, so they compare only between sites with like neighbours, and to about 0.03 electron. A positive imbalance makes Vzz more positive, but uneven p orbitals, which aren't counted, often outweigh it.", "The isomer shift is against a source in Pt, from the density at the nucleus by a straight line that is fitted to the measured shifts of 12 sites. It misses those by nearly a fifth of their range, so the shift isn't given as a value."]}, "run_times": {"this_property": ["r²SCAN single point with electric field gradients (8 atoms, 1,764 k-points): 1.8 min on 4 vCPUs (Intel Xeon).", "r²SCAN single point with electric field gradients on a coarser k-mesh as a check (8 atoms, 864 k-points): 31 s on 4 vCPUs (Intel Xeon).", "r²SCAN single point (8 atoms, 432 k-points): 45 s on 4 vCPUs (AMD EPYC).", "Together these used 12 vCPU-minutes."]}}